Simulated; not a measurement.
{"formula": "NaNd(SO4)2", "space_group": "P-1", "property": "lattice thermal conductivity", "of": {"temperature_K": 300}, "method": {"name": "the phonons' Boltzmann equation with three-phonon, four-phonon and isotope scattering, and wave-like tunnelling between branches, on forces from r²SCAN", "program": "Our DFT code, and phono3py 4.13, with our own scripts for the force constants, the four-phonon rates and the isotopes' scattering", "known_error": "In our test of r²SCAN near 300 K on 44 crystals that are bonded in three dimensions, it lay typically 13% above single crystals' measured values and 50% above polycrystals', and one in ten was off by a factor of 2. Our first tests had four-phonon rates from the quartic constants alone. With this record's method, on r²SCAN's or r²SCAN+rVV10's forces from our DFT code, 68 crystals' conductivities near 300 K lay a median of 12% above their measured values, and missed them by a factor of 1.3 on average. Most of those have no molecular ion."}, "notes": ["The conductivity is a mean over directions, for the perfect lattice as it is at 0 K, whether or not that survives to this temperature.", "The force constants were fitted to the forces in 142 randomly displaced supercells, with Born charges found by perturbation theory in our DFT code with r²SCAN.", "The strongest bonds set the cubic forces' share, which says little of a loosely held atom.", "The carriers' medians are weighted by the heat that each mode carries, and that of the free path needn't be the product of the other two. These medians follow whichever modes still carry the heat, so more scattering can raise them.", "Branches are counted from the lowest at each wavevector.", "The phonons' mesh has 245 wavevectors, and a listed mode's share of the heat is that of all its equivalent wavevectors together. The modes nearest Γ also stand for the longer waves that the mesh misses, so their shares, and those of the lowest frequencies, depend on the mesh.", "Tunnelling between branches is in the conductivity, and is left out of the shares of the heat and of the medians.", "The 4f levels of Nd, which scatter phonons and hold heat in a real crystal, are left out.", "Wavevectors q are in the reciprocal axes of the conventional cell.", "Our tests of these vibrations against measurement had no crystal with a partly filled 4f shell in the core.", "The remaining notes are on the crystal's structure and ground state.", "Nd is calculated as trivalent, with its 4f electrons held in the core, so their moment and levels are left out. Its PAW file is pslibrary's, regenerated with an added f projector that was set by agreement with VASP.", "The gap in r²SCAN is usually too narrow, but the 4f levels that are left out, above all Pr's and Tb's, can really lie inside a wide gap, and make the real one narrower still."], "caution": "Some of these results are doubtful; see the notes after them.", "values": {"conductivity_W_per_m_K": 1.7, "conductivity_by_axis_W_per_m_K": {"a": 1.8, "b": 1.6, "c": 1.5}, "principal_conductivities_W_per_m_K": [1.4, 1.7, 1.9], "isotopically_pure_conductivity_W_per_m_K": 1.7, "conductivity_in_100_nm_grains_W_per_m_K": 1.4, "conductivity_by_axis_within_one_100_nm_grain_W_per_m_K": {"a": 1.6, "b": 1.3, "c": 1.3}, "frequency_below_which_heat_is_carried_in_100_nm_grains_cm-1": {"50%": 56, "90%": 185}, "percent_of_heat_by_the_lowest_three_branches_in_100_nm_grains": 70, "lattice_thermal_diffusivity_mm2_per_s": 0.77, "isochoric_heat_capacity_MJ_per_m3_K": 2.16, "heat_carriers": {"median_free_path_nm": 14, "median_speed_km_per_s": 2.6, "median_lifetime_ps": 4.4, "percent_of_heat_capacity_that_carries_half_the_heat": 0.7}, "frequency_below_which_heat_is_carried_cm-1": {"50%": 50, "90%": 160}, "percent_of_heat_by_frequency_cm-1": {"0 to 50": 50, "50 to 100": 31, "100 to 150": 8, "150 to 200": 4, "200 to 250": 2, "250 to 300": 1, "over 300": 4}, "percent_of_heat_by_branch": {"1": 31, "2": 26, "3": 19, "4": 2, "5": 2, "6": 1, "7 to 72": 20}, "modes_that_carry_the_most_heat": [{"branch": 1, "at": "q = (0, 1/7, 0)", "equivalent_wavevectors": 2, "frequency_cm-1": 17, "speed_km_per_s": 3.0, "lifetime_ps": 48, "percent_of_heat": 5.3}, {"branch": 2, "at": "q = (0, 1/7, 0)", "equivalent_wavevectors": 2, "frequency_cm-1": 19, "speed_km_per_s": 2.7, "lifetime_ps": 55, "percent_of_heat": 5.0}, {"branch": 2, "at": "q = (1/7, 0, 0)", "equivalent_wavevectors": 2, "frequency_cm-1": 22, "speed_km_per_s": 2.8, "lifetime_ps": 24, "percent_of_heat": 2.6}, {"branch": 3, "at": "q = (1/7, 0, 0)", "equivalent_wavevectors": 2, "frequency_cm-1": 47, "speed_km_per_s": 5.9, "lifetime_ps": 4.4, "percent_of_heat": 2.2}, {"branch": 3, "at": "q = (0, 0, 1/5)", "equivalent_wavevectors": 2, "frequency_cm-1": 49, "speed_km_per_s": 4.5, "lifetime_ps": 5.5, "percent_of_heat": 2.0}, {"branch": 3, "at": "q = (1/7, 0, −1/5)", "equivalent_wavevectors": 2, "frequency_cm-1": 59, "speed_km_per_s": 4.8, "lifetime_ps": 5.3, "percent_of_heat": 1.8}, {"branch": 3, "at": "q = (0, 1/7, 0)", "equivalent_wavevectors": 2, "frequency_cm-1": 39, "speed_km_per_s": 5.3, "lifetime_ps": 5.3, "percent_of_heat": 1.8}, {"branch": 1, "at": "q = (1/7, 0, −1/5)", "equivalent_wavevectors": 2, "frequency_cm-1": 27, "speed_km_per_s": 2.5, "lifetime_ps": 18, "percent_of_heat": 1.7}], "heat_capacity_weighted_anharmonic_linewidth_percent_of_frequency": 3.6, "cubic_forces_at_classical_thermal_displacements_percent_of_harmonic": 13, "four_phonon_percent_of_heat_carrying_phonons_scattering": 14, "tunnelling_percent_of_conductivity": 21}, "structure": {"cell": {"a": 6.313, "b": 6.952, "c": 7.123, "alpha": 99.05, "beta": 96.35, "gamma": 90.7}, "sites": [["Na", "2i", 0.0595, 0.193, 0.2876], ["Nd", "2i", 0.3618, 0.6947, 0.2048], ["S", "2i", 0.1323, 0.3177, 0.7856], ["S", "2i", 0.4361, 0.7873, 0.7144], ["O", "2i", 0.0023, 0.1608, 0.8406], ["O", "2i", 0.0175, 0.5268, 0.2494], ["O", "2i", 0.247, 0.2458, 0.621], ["O", "2i", 0.2856, 0.7927, 0.5404], ["O", "2i", 0.3026, 0.393, 0.9445], ["O", "2i", 0.3115, 0.794, 0.879], ["O", "2i", 0.4108, 0.0446, 0.2535], ["O", "2i", 0.4399, 0.391, 0.3126]], "relaxed_in": "r²SCAN", "starting_structure": "a measured one from the Crystallography Open Database"}, "ground_state": {"method": "r²SCAN", "program": "our DFT code", "energy_above_hull_meV_per_atom": 0, "magnetic_order_without_4f_moments": "none"}, "notes_on_the_results": {"notes": ["The isotopes' scattering is by Tamura's formula, with each atom's density of modes from our own sum over 13,888 wavevectors, in place of phono3py's widths.", "The four-phonon rates are our own sum of the golden rule. Beside the quartic constants, their amplitude has the cubic ones in second order, which cancel much of the quartic term where stiff bonds swing.", "Resonances, which the three-phonon rates already count, are subtracted from the four-phonon ones, and a rate that then falls below zero is set to zero.", "The direction of the lowest principal value lies 36° from c.", "The value along c is rough, since in the relaxation-time approximation it changes by 26% between a coarser mesh of phonons and this one.", "The conductivity would be 16% higher without four-phonon scattering, and unchanged in the relaxation-time approximation.", "Our own correction for the longest sound waves, which phono3py's mesh samples poorly, gives 14% of the conductivity.", "The grains' walls are taken to scatter every phonon. The conductivity in grains includes 0.35 W/(m K) of tunnelling, which was calculated again with the walls' scattering added to the modes' widths. The values by axis within one grain include tunnelling.", "Tunnelling isn't calculated again for the mean values without four-phonon scattering and with one isotope of each element, but is held at 0.35 W/(m K).", "By the fitted force constants, the lowest optical mode at Γ is 68 cm⁻¹, with 43% of its kinetic energy on Nd, 36% on O and 14% on S; and the lowest mode of the waves that double the cell, at q = (0, 0, 1/2), is 36 cm⁻¹, with 40% of its kinetic energy on Nd, 35% on O and 18% on S. Under 40 cm⁻¹ the fit can be off by tens of cm⁻¹, and can hide a weak instability. A mode can be low because its atoms are heavy, so these shares needn't show which atom is held most loosely.", "A separate calculation of its harmonic spectrum, by frozen waves, found no imaginary mode at its own wavevectors."]}, "run_times": {"this_property": ["Drawing of randomly displaced supercells: 4 s on 4 vCPUs (AMD EPYC).", "Our DFT code, r²SCAN single point, 146 runs: from 7 s (72 atoms, 4 k-points) to 29 s (120 atoms, 2×2×2 k-mesh) on 16 vCPUs (AMD EPYC), summing to 32 min.", "Our DFT code, r²SCAN DFPT permittivity and Born charges with their ground state (24 atoms, 36 k-points): 95 s on 16 vCPUs (AMD EPYC).", "phono3py and our own script, phonon Boltzmann transport with three-phonon scattering and randomly sampled four-phonon processes, after a fit of force constants to given forces (24 atoms, 245 three-phonon q-points): 22 min on 16 vCPUs (AMD EPYC).", "Together these used 15 vCPU-hours."]}}